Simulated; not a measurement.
{"formula": "La2CoSn4", "space_group": "Amm2", "property": "altermagnetism and spin splitting", "method": {"name": "r²SCAN", "program": "dft", "known_error": "Its classing of a given order agreed with a second analysis for all 137 antiferromagnets in our tests, so it is as sure as the calculated order and structure."}, "notes": ["The values leave out spin–orbit coupling.", "The remaining notes are on the crystal's structure and ground state.", "r²SCAN puts the magnetic metals Cr, Fe and Co too low in energy beside many of their compounds, so one that has been made can seem unstable, most of all where that element is among its competing phases.", "r²SCAN can give a metal moments that are too large, or that the real one lacks, and can choose the wrong order."], "caution": "The crystal's structure or ground state is in some doubt; see the notes after the results.", "values": {"is_altermagnet": false, "largest_spin_moment_within_a_sphere_μB": 1.32}, "structure": {"cell": {"a": 4.536, "b": 4.572, "c": 17.931}, "sites": [["La", "2a", 0, 0, 0], ["La", "2b", 0.5, 0, 0.211], ["Co", "2a", 0, 0, 0.7958], ["Sn", "2a", 0, 0, 0.3623], ["Sn", "2a", 0, 0, 0.6541], ["Sn", "2b", 0.5, 0, 0.551], ["Sn", "2b", 0.5, 0, 0.8605]], "relaxed_in": "r²SCAN", "starting_structure": "a calculated one from the Materials Project"}, "ground_state": {"method": "r²SCAN", "program": "dft", "energy_above_hull_meV_per_atom": 6, "magnetic_order": "antiferromagnetic"}, "notes_on_the_results": {"notes": ["In the calculated order, spins are parallel out to 4.54 Å, and opposed in all of the Co–Co pairs at 4.57 Å and in all at 6.44 Å. The real crystal's pattern can be another.", "It isn't an altermagnet, since a translation takes one spin's atoms to the other's, which makes the two spins' bands the same at every k-point. None of the orders that were searched is one.", "The remaining notes are on the crystal's structure and ground state.", "In its magnetic order, a distortion shifts atoms by up to 0.03 Å, which is averaged out in the structure that is given."]}}